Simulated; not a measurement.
{"formula": "LiBiB2O5", "space_group": "C2/c", "property": "refractive index and optical absorption", "method": {"name": "r²SCAN with spin–orbit coupling, by independent particles, with the shift that would give HSE06's gap without the coupling, and without excitons, local fields or phonons", "program": "dft", "known_error": "In our tests it missed 15 measured gaps of compounds of Tl, Pb or Bi by 0.4 eV on average, mostly too low, and eight refractive indices were 4% too high."}, "notes": ["Each transition is smeared by 0.1 eV, which limits how well an onset is placed.", "Local fields, which are strong in a molecule or a molecular ion, would lower the index most along its bonds, and can halve the birefringence.", "The remaining notes are on the crystal's structure and ground state.", "With spin–orbit coupling a gap in r²SCAN is usually too narrow, so it needn't be nearer the real one than the gap without."], "caution": "The crystal's structure or ground state is in some doubt; see the notes after the results.", "values": {"refractive_index_at_long_wavelengths": 1.87, "electronic_permittivity": 3.48, "refractive_index_at_589_nm": 1.91, "refractive_index_at_589_nm_by_polarisation": {"along b": 1.85, "along c": 1.88, "perpendicular to the bc plane": 1.99}, "birefringence_at_long_wavelengths": 0.127, "birefringence_at_589_nm": 0.144, "abbe_number": 28, "onset_of_direct_absorption_at_1_per_μm_eV": 4.66, "onset_above_band_gap_eV": 0.28, "onset_of_direct_absorption_at_10_per_μm_eV": 4.88, "direct_absorption_at_589_nm_per_μm": 0, "efficiency_of_an_ideal_solar_cell_0.5_μm_thick_by_direct_absorption_percent": 0.0}, "structure": {"cell": {"a": 7.492, "b": 9.655, "c": 6.361, "beta": 111.02}, "sites": [["Li", "4e", 0, 0.0887, 0.25], ["Bi", "4e", 0, 0.7568, 0.25], ["B", "8f", 0.1581, 0.3741, 0.2384], ["O", "4e", 0, 0.4466, 0.25], ["O", "8f", 0.1369, 0.2427, 0.1512], ["O", "8f", 0.1648, 0.0672, 0.691]], "relaxed_in": "r²SCAN", "starting_structure": "a calculated one from the Alexandria database"}, "ground_state": {"method": "r²SCAN", "program": "dft", "energy_above_hull_meV_per_atom": 53, "magnetic_order": "none"}, "notes_on_the_results": {"notes": ["Every transition is moved up by 0.82 eV, which without the coupling would make the least direct gap 4.94 eV, as in HSE06. The coupling narrows r²SCAN's least direct gap by 0.43 eV, to 3.68 eV, which the shift makes 4.50 eV. It narrows r²SCAN's band gap by 0.43 eV, and the same change turns the 4.81 eV in HSE06 into 4.38 eV.", "Some polarisation reaches 1 per μm at 4.57 eV, and at 4.71 eV all of them do, a spread of 0.14 eV. The first polarisation lies at 3° from a and the last nearly perpendicular to the ab plane, 79° apart.", "Up to 12 eV, the mean ε₂, smoothed by 0.1 eV, has peaks of 3.9 at 5.3 eV, 3.7 at 7.4 eV, 3.5 at 8.5 eV and 3.3 at 10.1 eV.", "Without the coupling, by the same functional and shift, absorption would reach 1 per μm at 5.16 eV, which is 0.35 eV above its band gap of 4.81 eV; the spread between polarisations would be 0.29 eV; the index at 589 nm would be 1.88; the Abbe number would be 33.7; a film's efficiency would be 0.0%.", "The remaining notes are on the crystal's structure and ground state.", "Another structure of this formula, one from the Materials Project in space group P2_1/c, lies 9 meV per atom below the crystal.", "Without spin–orbit coupling, a wide gap in r²SCAN of an oxide of Bi is typically within about 10% of the measured edge of absorption."]}, "run_times": {"this_property": ["r²SCAN single point (18 atoms, 45 k-points): 10 s on 4 vCPUs (Intel Xeon).", "HSE06 single point with band energies (18 atoms, 3×3×3 k-mesh, bands at 5 k-points): 7 s on 16 vCPUs (AMD EPYC).", "r²SCAN+SOC single point with band energies (18 atoms, 45 k-points, with a search for the band edges over many further k-points): 14 s on 16 vCPUs (Intel Xeon).", "r²SCAN+SOC single point with independent-particle optics (18 atoms, 84 k-points, 2,268-point k-mesh for the optics, 206 bands): 10 min on 16 vCPUs (Intel Xeon).", "r²SCAN single point with independent-particle optics (18 atoms, 84 k-points, 2,268-point k-mesh for the optics, 103 bands): 95 s on 16 vCPUs (Intel Xeon).", "r²SCAN single point with independent-particle optics (18 atoms, 84 k-points, 103 bands, k·p interpolation between the k-points): 43 s on 4 vCPUs (Intel Xeon).", "Together these used 3.4 vCPU-hours."]}}